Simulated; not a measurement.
{"formula": "Tl2AgVSe4", "space_group": "Fddd", "property": "Bader charges", "method": {"name": "r²SCAN+rVV10, with Bader's analysis of the density", "program": "our DFT code", "known_error": "In our tests on over 100 crystals, our DFT code's and VASP's mean charges of an element differed by 0.01 e in the median, and by about 0.3 e at most, in perchlorates, where our DFT code's match a calculation with all the electrons."}, "notes": ["A Bader charge is not an oxidation state: in a salt it's usually smaller, and in an alloy it also counts how the atoms share the space.", "Our own script averages the atoms' charges, and gives any maximum of the density on a bond between two like atoms of a non-metal or metalloid to those atoms.", "The values leave out spin–orbit coupling.", "The remaining notes are on the crystal's structure and ground state.", "r²SCAN+rVV10 puts Cu's and Ag's filled d levels too high, so such a compound's gap is typically 0.6 to 1.1 eV too narrow, and can close."], "values": {"mean_charges_e": {"Tl": 0.6, "Ag": 0.25, "V": 1.4, "Se": -0.72}, "mean_basin_volumes_Å3": {"Tl": 30.5, "Ag": 21.8, "V": 10.4, "Se": 31.6}}, "structure": {"origin_choice": 2, "cell": {"a": 5.928, "b": 13.394, "c": 22.135}, "sites": [["Tl", "16g", 0.125, 0.125, 0.444], ["Ag", "8a", 0.125, 0.125, 0.125], ["V", "8b", 0.125, 0.125, 0.625], ["Se", "32h", 0.0794, 0.2718, 0.9371]], "relaxed_in": "r²SCAN+rVV10", "starting_structure": "a calculated one, made by putting other elements into a structure from the Materials Project or the Crystallography Open Database and relaxing it with the learned potential PET-OMat"}, "ground_state": {"method": "r²SCAN+rVV10", "program": "our DFT code", "energy_above_hull_meV_per_atom": 0, "magnetic_order": "none"}, "run_times": {"this_property": ["Our DFT code, r²SCAN+rVV10 single point with Bader charges (16 atoms, 120 k-points): 36 s on 16 vCPUs (Intel Xeon)."]}}